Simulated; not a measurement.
{"formula": "Ti5Sn3B", "space_group": "P6_3/mcm", "property": "electric field gradients and quadrupole couplings", "method": {"name": "r²SCAN", "program": "dft", "known_error": "In our tests on 74 crystals, 83 quadrupole couplings of various elements lay typically 10% from the measured ones, and within 25% four times in five, though small ones can be far off."}, "notes": ["The gradients are for atoms at rest. Vzz is the tensor's principal value of largest size. A coupling is the size of eQVzz/h, for the isotope's tabulated quadrupole moment Q (Stone, IAEA, INDC(NDS)-0833, 2021). A site's number counts its element's sites in the structure's order.", "Spin–orbit coupling is left out, which can move the gradients at and beside Sn. In our tests it moved some heavy elements' by next to nothing, and Bi's in Bi₂Se₃ by over half."], "caution": "Some of these results are doubtful; see the notes after them.", "values": {"sites": {"Ti1": {"Vzz_1e21_V_per_m2": -4.72, "asymmetry": 0.0, "isotope": "49Ti", "quadrupole_coupling_size_MHz": 28.2, "highest_NQR_line_MHz": 6.04}, "Ti2": {"Vzz_1e21_V_per_m2": 2.22, "asymmetry": 0.78, "isotope": "49Ti", "quadrupole_coupling_size_MHz": 13.2, "highest_NQR_line_MHz": 2.65}, "Sn": {"Vzz_1e21_V_per_m2": -15.4, "asymmetry": 0.6}, "B": {"Vzz_1e21_V_per_m2": 0.48, "asymmetry": 0.0, "Vzz_axis": "along c", "isotope": "11B", "quadrupole_coupling_size_MHz": 0.474, "highest_NQR_line_MHz": 0.237}}}, "structure": {"cell": {"a": 8.088, "c": 5.425}, "sites": [["Ti", "4d", "1/3", "2/3", 0], ["Ti", "6g", 0.2251, 0, 0.25], ["Sn", "6g", 0.6019, 0, 0.25], ["B", "2b", 0, 0, 0]], "relaxed_in": "r²SCAN", "starting_structure": "a guess, made by putting other elements into another crystal's structure, and relaxing or resizing it with learned potentials"}, "ground_state": {"method": "r²SCAN", "program": "dft", "energy_above_hull_meV_per_atom": 0, "magnetic_order": "none"}, "notes_on_the_results": {"notes": ["By Löwdin's projections, B's p orbital along the axis of Vzz holds 0.81 electrons, and the two across it 0.94 each on average. These counts move charge from anions to cations, so they compare only between sites with like neighbours, and to about 0.03 electron. In our tests an imbalance of under 0.2 electron followed the gradient poorly.", "At Ti1, Ti2 and Sn, a coarser mesh of k-points may change the gradient by up to a quarter, or by 0.04 × 10²¹ V/m² where it is small."]}, "run_times": {"this_property": ["r²SCAN single point with electric field gradients (18 atoms, 768 k-points): 14 s on 16 vCPUs (AMD EPYC).", "r²SCAN single point with electric field gradients (18 atoms, 324 k-points): 24 s on 4 vCPUs (AMD EPYC).", "r²SCAN single point (18 atoms, 324 k-points): 31 s on 4 vCPUs (AMD EPYC).", "Together these used 7.4 vCPU-minutes."]}}